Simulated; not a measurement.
{"formula": "ZrCo2Al5", "space_group": "I4/mmm", "property": "magnetic ground state among collinear orders", "method": {"name": "r²SCAN", "program": "dft", "known_error": "On metals of V to Ni other than oxides and halides in our tests, it told rightly whether a magnet has a net moment or is an antiferromagnet in 82 of 96, made strong magnets' net moments 14% too large on average, and gave moments to 13 of 22 that have no magnetic order. Its competing phases and elements may have used any of our builds. Put on one zero, their energies agreed within 0.13 meV per atom in nine of ten, but about one magnetic run in fifty ended in another state."}, "notes": ["The moments are spins alone, and a site's is that within a sphere whose radius is about 0.4 of its atom's shortest bond.", "The polarisation is averaged over about 0.1 eV.", "Moments that are too large can reverse the polarisation's sign, as they do in iron.", "r²SCAN puts the magnetic metals Cr, Fe and Co too low in energy beside many of their compounds, so one that has been made can seem unstable, most of all where that element is among its competing phases.", "In our tests r²SCAN made most magnetic metals' net moments too large, a few by over half. A weak moment can be several times too large, and even a large one may not be real."], "caution": "Some of these results are doubtful; see the notes after them.", "values": {"magnetic_order": "ferromagnetic", "kind_of_order_is_decided_in_this_method": false, "net_moment_μB_per_formula_unit": 0.46, "magnetisation_T": 0.047, "site_moments_μB": {"Co": 0.28}, "spin_polarisation_at_fermi_level_percent": 18, "list_of_orders": [{"order": "parallel spins", "energy_meV_per_magnetic_atom": 0}, {"order": "spins opposed in none of the Co–Co pairs at 2.81 Å and all at 7.04 Å", "energy_meV_per_magnetic_atom": 5.1}, {"order": "spins opposed in half of the Co–Co pairs at 2.81 Å and none at 7.04 Å", "energy_meV_per_magnetic_atom": 5.1}, {"order": "spins opposed in half of the Co–Co pairs at 2.81 Å and all at 7.04 Å", "energy_meV_per_magnetic_atom": 5.9}]}, "structure": {"cell": {"a": 3.959, "c": 14.611}, "sites": [["Zr", "2a", 0, 0, 0], ["Co", "4e", 0, 0, 0.2408], ["Al", "2b", 0, 0, 0.5], ["Al", "8g", 0, 0.5, 0.1509]], "relaxed_in": "r²SCAN", "starting_structure": "a calculated one, made by putting other elements into a structure from the Materials Project or the Crystallography Open Database and relaxing it with the learned potential PET-OMat"}, "ground_state": {"method": "r²SCAN", "program": "dft", "energy_above_hull_meV_per_atom": 14}, "notes_on_the_results": {"notes": ["By their coarse meshes of k-points, the list's energies can be several meV off.", "The magnetic order is undecided, since the lowest states are too close to rank with confidence. One of them has opposed spins and no net moment, and the values are for another. DFT often gives a metal weak moments that the real one lacks, so this one's may not be real.", "This is the lowest state found from nine collinear starts. The list's distances and energies, per Co, are from rougher runs with fewer k-points, on the structure relaxed from parallel spins. With the two compared states relaxed and with the full k-points, the best other state lies 3.0 meV per Co higher. The list leaves out the state without moments, which lies at +9.1."]}}